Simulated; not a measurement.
{"formula": "InTaO4", "space_group": "P2/c", "property": "the elastic constants, and the bulk, shear and Young's moduli", "method": {"name": "small strains, starting from the crystal as relaxed in vdW-DF2", "program": "VASP 6.6.1", "run_in": "vdW-DF2", "as_run": ["VASP strained the relaxed crystal, in vdW-DF2."], "in_general": "The cell is strained slightly along each independent direction, its atoms are relaxed, and the elastic constants are read from the stresses, in the ground state's own method and magnetic order. The moduli are Hill's means for a dense polycrystal at 0 K. They say how a perfect crystal gives at first, and nothing of when it yields or breaks. Our DFT code, VASP or ABINIT gives the forces and stresses, and our own scripts fit the constants to them. Outside our DFT code they also relax the atoms, and they correct VASP's stress for its cutoff."}, "notes": ["VASP strained the relaxed crystal, in vdW-DF2."], "structure": {"cell": {"a": 4.941, "b": 5.973, "c": 5.308, "beta": 91.27}, "sites": [["In", "2e", 0, 0.1768, 0.25], ["Ta", "2f", 0.5, 0.6719, 0.25], ["O", "4g", 0.2416, 0.1228, 0.6003], ["O", "4g", 0.2872, 0.3962, 0.0632]], "relaxed_in": "vdW-DF2", "starting_structure": "a measured one from the Crystallography Open Database"}, "values": {"bulk_modulus_in_GPa": 155, "shear_modulus_in_GPa": 65, "Young's_modulus_in_GPa": 171}, "notes_on_the_results": {"notes": ["Elastic constants in GPa (atoms relaxed under strains of about 1%, x along a and y in the plane of a and b): C₁₁ = 222, C₁₂ = 123, C₁₃ = 124, C₂₂ = 220, C₂₃ = 98.7, C₃₃ = 265, C₄₄ = 72.0, C₅₅ = 83.3, C₆₆ = 56.6, C₁₅ = 5.0, C₂₅ = −2.8, C₃₅ = 13.6, C₄₆ = −6.4.", "A polycrystal, by Hill's mean: bulk modulus 155 GPa, shear modulus 64.9 GPa, Young's modulus 171 GPa, Poisson's ratio 0.32."]}, "run_times": {"this_calculation": ["The learned potential PET-OMat, finite-difference Hessian to precondition DFT's relaxation, 9 runs (12 atoms): 8 to 9 s each on 4 vCPUs (AMD EPYC), summing to 76 s.", "VASP, vdW-DF2 relaxation in a fixed cell for the elastic constants, 9 runs (12 atoms, 120 k-points): from 2.9 min (2 steps) to 9.9 min (4 steps) on 16 vCPUs, summing to 58 min.", "Together these used 16 vCPU-hours."]}}